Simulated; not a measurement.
{"formula": "La3Mg2Co2", "space_group": "C2/m", "property": "orbital make-up of the electronic states", "method": {"name": "r²SCAN, with Löwdin's projections of the states", "program": "our DFT code", "known_error": "In our tests on 61 crystals, our DFT code and VASP agreed within 0.05 eV on a centre and 1 point on a share nine times in ten, but another choice of orbitals often changes a share by 10 to 60% of itself, and typically moves a centre by 0.1 eV, or by 0.3 for an early metal's d and 0.7 for a metal's p."}, "notes": ["Our DFT code projects the states on free atoms' orbitals, made orthogonal by Löwdin's method, and our own script averages over energy, so counts and shares are approximate.", "A shell's centre is the mean energy of the middle 80% of its filled states, over all its element's atoms, and its marks are the means around their 10% and 90% points. Its count includes its share of the bonds, so a formally empty shell has one too.", "Energies are from the Fermi level, and states are counted down to −12 eV, or −17 for La 5d. A shell may have gaps between its marks, so its centre is a mean and needn't be a level. Weight in a distant band can pull a mark far out, and the centre too.", "Densities of states are of both spins, and are converged to about 5%, except beside narrow peaks and in dips. Those at the Fermi level are averaged over about 0.1 eV, so beside a steep edge they take in its tail.", "The rest of the states lies in shells that aren't named, such as most elements' outer s, or in no orbital, as between the atoms. Most metals' empty p shells aren't projected on, so their neighbours' counts and shares take in part of that weight.", "The d shell of La is wide enough to take in part of the neighbours' states, so its weight in the filled states and at the Fermi level can be too high.", "The f shell of La is empty in the free atom, so its count is mixed in from other states, and its weight in the filled states and at the Fermi level depends much on the projection.", "The remaining notes are on the crystal's structure and ground state.", "r²SCAN puts the magnetic metals Cr, Fe and Co too low in energy beside many of their compounds, so one that has been made can seem unstable, most of all where that element is among its competing phases.", "r²SCAN can give a metal moments that are too large, or that the real one lacks, and can choose the wrong order."], "caution": "The crystal's structure or ground state is in some doubt; see the notes after the results.", "structure": {"cell": {"a": 12.22, "b": 3.859, "c": 8.723, "beta": 112.98}, "sites": [["La", "2a", 0, 0, 0], ["La", "4i", 0.2112, 0, 0.6882], ["Mg", "4i", 0.481, 0, 0.6624], ["Co", "4i", 0.2978, 0, 0.0437]], "relaxed_in": "r²SCAN", "starting_structure": "a calculated one from the Alexandria database"}, "values": {"filled_shells": {"La 5d": {"electrons_per_atom": 2.5, "centre_eV": -1.47, "lower_mark_eV": -3.3, "upper_mark_eV": -0.3}, "La 4f": {"electrons_per_atom": 0.1, "centre_eV": -1.16, "lower_mark_eV": -2.9, "upper_mark_eV": -0.2}, "Co 3d": {"electrons_per_atom": 7.8, "centre_eV": -2.32, "lower_mark_eV": -3.8, "upper_mark_eV": -1.0}}, "states_at_the_fermi_level_per_eV_per_atom": 0.76, "mean_states_per_eV_per_atom_in_ranges_from_the_fermi_level": {"−1.5 to 0 eV": 0.94, "−0.3 to 0 eV": 0.68, "0 to 0.3 eV": 0.96, "0 to 1.5 eV": 1.21}, "shares_at_the_fermi_level_percent": {"La 5d": 59, "Co 3d": 12, "La 4f": 5, "the rest": 24}, "states_at_the_fermi_level_per_eV_per_atom_of_its_element": {"La 5d": 1.05, "La 4f": 0.092, "Co 3d": 0.32}}, "ground_state": {"method": "r²SCAN", "program": "our DFT code", "energy_above_hull_meV_per_atom": 118, "magnetic_order": "antiferromagnetic"}, "notes_on_the_results": {"notes": ["Within 1.5 eV of the Fermi level the density of states, per eV and atom and averaged over about 0.1 eV, is highest (1.46) at +0.65 eV. Within 1.5 eV of the Fermi level it is lowest (0.66) at −0.15 eV.", "The remaining notes are on the crystal's structure and ground state.", "The crystal's relaxation moved far from the starting structure.", "The crystal's relaxation began in space group P-1 with 7 atoms in the primitive cell, and ended within 0.03 Å of the higher symmetry of space group C2/m."]}, "run_times": {"this_property": ["Our DFT code, r²SCAN single point with density of states (14 atoms, 180 k-points, 816-point k-mesh for the density of states, spin-polarised): 3.1 min on 16 vCPUs (AMD EPYC)."]}}